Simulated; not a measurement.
{"formula": "HfZrPd2", "space_group": "P4/mmm", "property": "orbital make-up of the electronic states", "method": {"name": "r²SCAN, with Löwdin's projections of the states", "program": "our DFT code", "known_error": "In our tests on 61 crystals, our DFT code and VASP agreed within 0.05 eV on a centre and 1 point on a share nine times in ten, but another choice of orbitals often changes a share by 10 to 60% of itself, and typically moves a centre by 0.1 eV, or by 0.3 for an early metal's d and 0.7 for a metal's p."}, "notes": ["Our DFT code projects the states on free atoms' orbitals, made orthogonal by Löwdin's method, and our own script averages over energy, so counts and shares are approximate.", "A shell's centre is the mean energy of the middle 80% of its filled states, over all its element's atoms, and its marks are the means around their 10% and 90% points. Its count includes its share of the bonds, so a formally empty shell has one too.", "Energies are from the Fermi level, and states are counted down to −12 eV, or −17 for Hf 5d and Zr 4d. A shell may have gaps between its marks, so its centre is a mean and needn't be a level. Weight in a distant band can pull a mark far out, and the centre too.", "Densities of states are of both spins, and are converged to about 5%, except beside narrow peaks and in dips. Those at the Fermi level are averaged over about 0.1 eV, so beside a steep edge they take in its tail.", "The rest of the states lies in shells that aren't named, such as most elements' outer s, or in no orbital, as between the atoms. Most metals' empty p shells aren't projected on, so their neighbours' counts and shares take in part of that weight.", "These states are calculated without spin–orbit coupling, which would split Hf 5d."], "caution": "The crystal's structure or ground state is in some doubt; see the notes after the results.", "structure": {"cell": {"a": 4.716, "c": 3.302}, "sites": [["Hf", "1a", 0, 0, 0], ["Zr", "1c", 0.5, 0.5, 0], ["Pd", "2e", 0, 0.5, 0.5]], "relaxed_in": "r²SCAN", "starting_structure": "a calculated one from the Alexandria database"}, "values": {"filled_shells": {"Hf 5d": {"electrons_per_atom": 2.9, "centre_eV": -2.63, "lower_mark_eV": -5.0, "upper_mark_eV": -0.3}, "Zr 4d": {"electrons_per_atom": 2.9, "centre_eV": -2.53, "lower_mark_eV": -5.0, "upper_mark_eV": -0.2}, "Pd 4d": {"electrons_per_atom": 9.2, "centre_eV": -3.96, "lower_mark_eV": -5.0, "upper_mark_eV": -2.4}}, "states_at_the_fermi_level_per_eV_per_atom": 0.95, "mean_states_per_eV_per_atom_in_ranges_from_the_fermi_level": {"−1.5 to 0 eV": 0.67, "−0.3 to 0 eV": 0.94, "0 to 0.3 eV": 1.02, "0 to 1.5 eV": 1.08}, "shares_at_the_fermi_level_percent": {"Zr 4d": 38, "Hf 5d": 30, "Pd 4d": 17, "the rest": 15}, "states_at_the_fermi_level_per_eV_per_atom_of_its_element": {"Hf 5d": 1.14, "Zr 4d": 1.46, "Pd 4d": 0.32}}, "ground_state": {"method": "r²SCAN", "program": "our DFT code", "energy_above_hull_meV_per_atom": 97, "magnetic_order": "none"}, "notes_on_the_results": {"notes": ["Within 1.5 eV of the Fermi level the density of states, per eV and atom and averaged over about 0.1 eV, is highest (1.40) at +0.65 eV. It stays above half of that from −0.58 to +0.88 eV. Within 1.5 eV of the Fermi level it is lowest (0.40) at the lower end of that range.", "The remaining notes are on the crystal's structure and ground state.", "Another structure of this formula, one from OQMD in space group Amm2, lies 96 meV per atom below the crystal."]}, "run_times": {"this_property": ["Our DFT code, r²SCAN single point with density of states (4 atoms, 704 k-points, 3,920-point k-mesh for the density of states): 37 s on 4 vCPUs (Intel Xeon)."]}}